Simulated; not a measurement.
{"formula": "BaYCuTeS2", "space_group": "Cmcm", "property": "electric field gradients and quadrupole couplings", "method": {"name": "r²SCAN+rVV10", "program": "dft", "known_error": "In our tests on 74 crystals, 83 quadrupole couplings of various elements lay typically 10% from the measured ones, and within 25% four times in five, though small ones can be far off."}, "notes": ["The gradients are for atoms at rest. Vzz is the tensor's principal value of largest size. A coupling is the size of eQVzz/h, for the isotope's tabulated quadrupole moment Q (Stone, IAEA, INDC(NDS)-0833, 2021).", "Spin–orbit coupling is left out, which can move the gradients at and beside Te. In our tests it moved some heavy elements' by next to nothing, and Bi's in Bi₂Se₃ by over half.", "The remaining notes are on the crystal's structure and ground state.", "r²SCAN+rVV10 puts Cu's and Ag's filled d levels too high, so such a compound's gap is typically 0.6 to 1.1 eV too narrow, and can close."], "caution": "Some of these results are doubtful; see the notes after them.", "structure": {"cell": {"a": 4.093, "b": 14.381, "c": 10.97}, "sites": [["Ba", "4c", 0, 0.2197, 0.25], ["Y", "4a", 0, 0, 0], ["Cu", "4c", 0, 0.5239, 0.25], ["Te", "4c", 0, 0.9099, 0.25], ["S", "8f", 0, 0.3838, 0.5758]], "relaxed_in": "r²SCAN+rVV10", "starting_structure": "a calculated one from the Open Quantum Materials Database"}, "values": {"sites": {"Ba": {"Vzz_1e21_V_per_m2": 4.16, "asymmetry": 0.5, "isotope": "137Ba", "quadrupole_coupling_size_MHz": 23.7, "highest_NQR_line_MHz": 12.3}, "Y": {"Vzz_1e21_V_per_m2": -3.14, "asymmetry": 0.82}, "Cu": {"Vzz_1e21_V_per_m2": 2.3, "asymmetry": 0.54, "Vzz_axis": "along a", "isotope": "63Cu", "quadrupole_coupling_size_MHz": 12.2, "highest_NQR_line_MHz": 6.4}, "Te": {"Vzz_1e21_V_per_m2": -8.69, "asymmetry": 0.32}, "S": {"Vzz_1e21_V_per_m2": 4.16, "asymmetry": 0.37, "isotope": "33S", "quadrupole_coupling_size_MHz": 6.97, "highest_NQR_line_MHz": 3.57}}}, "ground_state": {"method": "r²SCAN+rVV10", "program": "dft", "energy_above_hull_meV_per_atom": 66, "magnetic_order": "none"}, "notes_on_the_results": {"notes": ["By Löwdin's projections, Cu's d orbitals hold 9.79 electrons, and dxy + dx²−y² − (dxz + dyz)/2 − dz² is −0.02, with z along the axis of Vzz. These counts move charge from anions to cations, so they compare only between sites with like neighbours, and to about 0.03 electron. A positive imbalance makes Vzz more positive, but uneven p orbitals, which aren't counted, often outweigh it.", "Where the asymmetry is near 1, Vzz's sign and axis say little."]}, "run_times": {"this_property": ["r²SCAN+rVV10 single point with electric field gradients (12 atoms, 144 k-points): 37 s on 4 vCPUs (AMD EPYC).", "r²SCAN+rVV10 single point (12 atoms, 144 k-points): 35 s on 4 vCPUs (AMD EPYC).", "Together these used 4.8 vCPU-minutes."]}}